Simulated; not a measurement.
{"formula": "TlCrO4Br", "space_group": "C2/m", "property": "refractive index and optical absorption", "method": {"name": "r²SCAN by independent particles, moved to HSE06's gap, without excitons, local fields, phonons or spin–orbit coupling", "program": "dft", "known_error": "In our tests on 54 crystals with direct gaps over 1.2 eV, it missed the refractive index measured below the gap by 3% on average, while Abbe numbers were about a quarter too high, and absorption near the edge was often only half the measured."}, "notes": ["If p, d or f levels of Tl form a band edge, spin–orbit coupling mixes them, which can brighten a weak or forbidden transition, though not one that parity forbids, and can shrink the spread between polarisations.", "The chromate ion also absorbs light below this gap, by an excitation within the ion, so the gap is no edge of absorption. The onsets and the Abbe number are then too high, and the index too low.", "The onsets share the error of HSE06's gap. We have no test on chromates, and in our tests on 35 oxides of other early transition metals with wide gaps, HSE06 lay 1.0 eV above the measured edge of absorption on average.", "Coordinates of k are in the reciprocal axes of the conventional cell.", "The remaining notes are on the crystal's structure and ground state.", "The gap in r²SCAN is typically 20 to 30% too narrow, by our tests."], "values": {"refractive_index_at_long_wavelengths": 2.17, "electronic_permittivity": 4.7, "refractive_index_at_589_nm": 2.32, "refractive_index_at_589_nm_by_polarisation": {"along b": 2.25, "at 27° from c": 2.31, "at 52° from a": 2.38}, "birefringence_at_long_wavelengths": 0.132, "birefringence_at_589_nm": 0.127, "abbe_number": null, "onset_of_direct_absorption_at_1_per_μm_eV": 2.63, "onset_above_band_gap_eV": 0.12, "onset_of_direct_absorption_at_10_per_μm_eV": 3.14, "direct_absorption_at_589_nm_per_μm": 0, "efficiency_of_an_ideal_solar_cell_0.5_μm_thick_by_direct_absorption_percent": 8.5}, "structure": {"cell": {"a": 8.897, "b": 7.104, "c": 9.261, "beta": 115.2}, "sites": [["Tl", "4i", 0.0542, 0, 0.2296], ["Cr", "4i", 0.3093, 0, 0.6521], ["Br", "4i", 0.2256, 0, 0.0462], ["O", "4i", 0.1306, 0, 0.6619], ["O", "4i", 0.2755, 0, 0.4625], ["O", "8j", 0.0807, 0.315, 0.2575]], "relaxed_in": "r²SCAN", "starting_structure": "a calculated one from the Alexandria database"}, "ground_state": {"method": "r²SCAN", "program": "dft", "energy_above_hull_meV_per_atom": 23, "magnetic_order": "none"}, "notes_on_the_results": {"notes": ["Every transition is moved up by 0.79 eV, which makes the least direct gap 2.59 eV, as in HSE06. The band gap in HSE06 is 2.51 eV, and without phonons nothing is absorbed between the two.", "The transition across r²SCAN's least direct gap, at a point near k = (0.43, 0, −0.55), is weak: its Kane energy 2|p|²/m is 0.08 eV, as a mean over polarisations. The first transition at that point whose mean Kane energy is 1 eV or more lies 1.56 eV higher.", "Some polarisation reaches 1 per μm at 2.59 eV, and at 3.10 eV all of them do, a spread of 0.51 eV. The first polarisation lies along b and the last nearly perpendicular to the ab plane, 90° apart.", "Up to 10 eV, the mean ε₂, smoothed by 0.1 eV, has peaks of 1.9 at 3.2 eV, 6.8 at 4.4 eV and 6.9 at 6.4 eV.", "The mean index rises by 0.1650 from 656 to 486 nm, for an Abbe number of 8.0, which doesn't count, since the crystal absorbs at or near those wavelengths.", "Sunlight (AM1.5G) offers 6.0 mA/cm² above the band gap of 2.51 eV, of which a film 500 nm thick on a mirror, with no reflection at its front, absorbs 4.2 by direct transitions. With only the radiative loss of a perfect absorber with that gap, a film's efficiency would be 8.5%."]}, "run_times": {"this_property": ["HSE06 single point with band energies (14 atoms, 45 k-points, bands at 7 k-points): 47 s on 16 vCPUs (Intel Xeon).", "r²SCAN single point with independent-particle optics (14 atoms, 75 k-points, 120 bands, k·p interpolation between the k-points): 88 s on 4 vCPUs (Intel Xeon).", "r²SCAN single point with independent-particle optics (14 atoms, 75 k-points, 1 k-point for the optics, 33 empty bands): 31 s on 4 vCPUs (Intel Xeon).", "Together these used 20 vCPU-minutes."]}}